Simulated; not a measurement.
{"material": "amorphous Ta₆₃Ge₂₁Si₉W₇ oxide", "family": "optical oxide films and glasses", "design": {"base": "Ta", "second": "W", "second_percent": 7, "third": "Ge", "third_percent": 21, "fourth": "Si", "fourth_percent": 9}, "nominal_atomic_percent": {"Ge": 6.2, "O": 70.46, "Si": 2.66, "Ta": 18.61, "W": 2.07}, "method": "One cell of this glass, which learned potentials quenched from the melt and DFT then relaxed. One cell's values scatter about the glass's. Springs kept the hot anions from pairing. So fast a quench leaves more disorder than a real glass has, and the composition may really crystallise or unmix. VASP then calculated the cells in r²SCAN+rVV10 at one k-point, without spin. A cell counts as relaxed if no force is over 0.15 eV/Å. A learned potential proposes how the ions follow a strain or a field, and directions in which it slides are pinned. That can leave one cell's modulus a fifth too high. The moduli are Voigt's averages, an upper bound. Neighbours are counted within 1.32 times the cation's usual distance to its three nearest anions, and their means are over the cations. The mean bond length averages each kind of bond's median. The formation energy is from the elements' crystals and molecules, whose runs had their own cutoff and k-meshes, with no correction. The electrons' responses are plain r²SCAN's. The spectrum is of independent electrons on a finer mesh, with the empty bands raised by HSE06's shift. Tauc's line is fitted where α is 30,000 to 200,000 per cm, and no gap is given where it ends well below the cells' lowest transitions. The index is at 633 nm, from ε∞ in a finite field, with that spectrum's dispersion.", "check_against_measurements": {"summary": "Against measurements on dense films and bulk glasses of oxides and oxynitrides, this method's mean error, and its root-mean-square error in a change, were: density 1% low and 5% (45 cases); Young's modulus 18% low and 21% (29 cases); index 1% high and 3% (34 cases); dielectric constant κ 3% low and 37% (76 cases); Tauc gap 13% low and 23% (31 cases, and 1 with no value). Over amorphous materials of all sorts, they were 1% high and 2% for 50 bond lengths, and 1% high and 13% for 53 coordination numbers. No formation energy or thermal conductivity was compared.", "properties": {"density": {"bar": "met", "least_change_taken_as_resolved": "12%"}, "Young's modulus": {"bar": "missed, with an error in a change of 21% (23% among films), against a bar of 11% and 64% for predicting no change", "least_change_taken_as_resolved": "26%"}, "refractive index": {"bar": "missed, with an error in a change of 4.1% among films, against a bar of 3.5% and 19% for predicting no change", "least_change_taken_as_resolved": "7%"}, "dielectric constant κ": {"bar": "missed, with an error in a change of 37% (45% among films), against a bar of 15% and 90% for predicting no change", "least_change_taken_as_resolved": "57%"}, "Tauc gap": {"bar": "missed, with an error in a change of 23%, against a bar of 9% and 39% for predicting no change", "least_change_taken_as_resolved": "26%"}, "mean bond length": {"bar": "missed, with an error in a change of 2.7% among films, against a bar of 2% and 22% for predicting no change", "least_change_taken_as_resolved": "4%"}, "mean coordination number": {"bar": "missed, with an error in a change of 13% (15% among films), against a bar of 10% and 69% for predicting no change", "least_change_taken_as_resolved": "17%"}}}, "atoms_in_the_cell": {"Ge": 6, "O": 72, "Si": 2, "Ta": 20, "W": 2}, "density_g_per_cm3": 6.057, "youngs_modulus_gpa": 66.961, "mean_coordination": 5.1, "mean_bond_length_angstrom": 1.89, "formation_energy_ev_per_atom": -2.713, "static_dielectric_constant": 11.521, "refractive_index": 1.929, "tauc_gap_ev": 4.905, "bulk_modulus_gpa": 45.014, "shear_modulus_gpa": 26.74, "electronic_dielectric_constant": 3.582, "hse06_gap_between_levels_at_gamma_ev": 4.626, "failures": [], "structure_from_the_learned_potential": {"cubic_cell_side_angstrom": 11.645, "positions_angstrom": {"Ge": [[2.864, 8.686, 7.982], [3.873, 7.658, 4.999], [1.851, 11.442, 6.794], [2.809, 2.439, 7.909], [9.793, 4.354, 0.912], [7.16, 5.954, 2.405]], "O": [[8.944, 5.67, 1.833], [10.432, 9.651, 7.276], [3.712, 5.901, 4.933], [9.32, 0.377, 6.205], [11.315, 2.427, 10.762], [8.116, 0.798, 10.842], [5.508, 3.135, 11.454], [5.921, 0.633, 0.776], [1.79, 0.968, 2.913], [2.841, 0.693, 8.027], [5.662, 10.862, 6.849], [1.514, 0.127, 0.225], [6.691, 8.397, 8.997], [4.435, 3.065, 7.827], [8.183, 9.558, 10.911], [5.574, 7.92, 5.349], [9.846, 7.505, 11.247], [8.687, 3.097, 4.069], [6.308, 4.848, 3.549], [6.98, 1.557, 7.42], [10.668, 9.977, 1.238], [4.324, 9.415, 8.502], [2.847, 8.165, 6.326], [6.021, 11.07, 9.927], [3.74, 5.153, 2.131], [10.269, 0.213, 9.507], [7.825, 10.516, 7.926], [8.841, 3.338, 11.497], [4.546, 5.83, 10.42], [3.934, 7.699, 0.618], [2.67, 0.539, 5.412], [1.967, 5.189, 10.965], [5.856, 9.714, 3.345], [7.724, 10.156, 5.02], [11.137, 4.952, 0.008], [3.513, 10.467, 1.749], [1.356, 7.773, 0.029], [1.637, 9.991, 7.984], [6.177, 7.467, 2.533], [6.564, 3.995, 9.194], [5.892, 3.441, 5.544], [5.904, 9.63, 0.655], [6.484, 5.272, 0.96], [10.515, 3.451, 6.025], [10.108, 6.06, 6.839], [6.873, 1.037, 4.729], [8.853, 8.807, 2.876], [9.348, 7.747, 8.622], [3.611, 2.925, 3.989], [1.903, 3.145, 9.215], [8.318, 11.078, 1.666], [0.971, 3.64, 3.905], [3.535, 8.285, 3.429], [11.563, 1.537, 4.662], [5.914, 2.583, 2.44], [10.453, 3.303, 2.16], [0.789, 10.524, 5.484], [9.281, 2.782, 8.687], [7.93, 4.314, 7.002], [10.173, 10.949, 3.641], [3.7, 1.823, 1.066], [2.011, 2.913, 6.395], [2.539, 7.481, 9.19], [11.148, 7.511, 1.993], [8.006, 7.961, 6.087], [8.059, 6.74, 3.845], [0.225, 0.375, 7.364], [10.567, 5.376, 4.008], [11.518, 9.458, 10.144], [7.492, 6.188, 10.419], [11.163, 4.64, 8.84], [10.529, 7.97, 4.917]], "Si": [[9.497, 10.221, 2.35], [5.335, 2.092, 0.994]], "Ta": [[7.006, 8.531, 4.256], [8.27, 7.838, 10.088], [9.984, 7.071, 3.354], [7.439, 11.544, 6.248], [9.75, 4.284, 7.432], [7.183, 11.002, 0.118], [10.742, 3.52, 4.023], [10.901, 11.553, 5.264], [9.675, 7.887, 6.691], [0.545, 4.044, 10.246], [4.747, 8.856, 1.944], [2.877, 6.803, 10.94], [9.509, 1.918, 10.279], [6.892, 2.757, 4.088], [6.309, 3.233, 7.476], [11.271, 10.592, 8.655], [11.276, 8.476, 0.219], [6.068, 4.874, 10.813], [2.026, 2.174, 4.645], [4.349, 4.663, 3.671]], "W": [[6.101, 10.058, 8.496], [2.646, 0.376, 1.476]]}}, "structure_relaxed_by_dft": {"cubic_cell_side_angstrom": 11.557, "positions_angstrom": {"Ge": [[2.864, 8.48, 7.942], [3.835, 7.448, 4.961], [1.837, 11.253, 6.772], [2.769, 2.331, 7.918], [9.717, 4.246, 0.96], [7.119, 5.976, 2.392]], "O": [[8.898, 5.637, 1.813], [10.326, 9.831, 6.661], [3.684, 5.72, 4.683], [9.188, 0.605, 6.049], [11.186, 2.319, 10.759], [8.06, 0.733, 10.751], [5.401, 3.262, 11.359], [5.919, 0.785, 0.757], [1.678, 0.947, 2.947], [2.795, 0.581, 8.049], [5.632, 10.708, 6.724], [1.297, 0.112, 0.276], [6.929, 8.308, 8.707], [4.365, 3.046, 7.844], [8.035, 9.269, 11.038], [5.529, 7.766, 5.308], [10.07, 7.391, 10.914], [8.561, 3.09, 4.141], [6.225, 4.848, 3.449], [6.831, 1.552, 7.31], [10.575, 9.905, 1.181], [4.387, 9.16, 8.39], [2.823, 7.775, 6.349], [6.021, 10.865, 9.844], [3.642, 5.029, 1.831], [10.114, 0.122, 9.407], [7.816, 10.574, 7.813], [8.714, 3.346, 11.377], [4.651, 5.866, 10.217], [4.043, 7.578, 0.676], [2.717, 0.558, 5.464], [2.023, 5.08, 10.939], [5.723, 9.673, 3.407], [7.721, 10.134, 4.903], [11.132, 4.825, 0.156], [3.334, 10.366, 1.76], [1.51, 7.742, 0.142], [1.597, 9.73, 7.841], [6.171, 7.51, 2.514], [6.637, 3.887, 9.139], [5.778, 3.459, 5.485], [5.714, 9.698, 0.71], [6.502, 5.416, 0.872], [10.478, 3.717, 6.042], [9.739, 6.269, 7.43], [6.667, 1.039, 4.596], [8.815, 8.709, 2.869], [9.688, 8.65, 8.593], [3.499, 2.846, 3.92], [1.916, 2.966, 9.295], [8.216, 10.973, 1.672], [0.946, 3.598, 3.858], [3.434, 8.198, 3.451], [11.438, 1.551, 4.79], [5.618, 2.719, 2.42], [10.255, 3.12, 2.198], [0.907, 10.487, 5.323], [9.2, 2.729, 8.579], [7.838, 4.316, 6.92], [10.135, 10.851, 3.599], [3.566, 1.776, 0.95], [1.943, 2.896, 6.45], [2.519, 7.355, 9.221], [11.077, 7.452, 1.945], [7.924, 7.993, 6.06], [8.001, 6.673, 3.864], [0.183, 0.223, 7.358], [10.504, 5.268, 3.899], [0.085, 9.514, 10.131], [7.654, 6.185, 10.177], [11.131, 4.559, 8.873], [10.499, 7.734, 4.945]], "Si": [[9.434, 10.129, 2.32], [5.17, 2.18, 0.937]], "Ta": [[6.951, 8.484, 4.239], [8.442, 7.867, 9.931], [9.926, 6.947, 3.292], [7.394, 11.542, 6.109], [9.616, 4.339, 7.502], [7.04, 10.936, 0.155], [10.65, 3.388, 4.059], [10.795, 11.34, 5.291], [9.614, 7.976, 6.61], [0.584, 3.934, 10.268], [4.625, 8.832, 2.014], [2.966, 6.674, 10.943], [9.42, 1.879, 10.193], [6.766, 2.788, 4.039], [6.211, 3.238, 7.405], [10.98, 10.34, 8.557], [11.347, 8.444, 0.195], [6.162, 4.917, 10.662], [1.952, 2.131, 4.702], [4.27, 4.504, 3.373]], "W": [[6.13, 9.927, 8.34], [2.482, 0.375, 1.476]]}}, "run_times": ["melt and quench on the learned potential PET-MAD-S 1.6 (with VASP's single points, to correct its pressure), 6 runs (98 to 102 atoms): 7,966 to 12,409 s each on 4 vCPUs (AMD EPYC).", "r²SCAN+rVV10 relaxation in VASP, 6 runs (98 to 102 atoms): 1,516 to 6,147 s each on 16 vCPUs (AMD EPYC).", "r²SCAN response to a field in VASP, 4 runs (98 to 102 atoms): 1,502 to 3,665 s each on 16 vCPUs (AMD EPYC, Intel Xeon).", "r²SCAN+rVV10 force constants in VASP, 4 runs (98 to 102 atoms): 951 to 1,950 s each on 16 vCPUs (AMD EPYC).", "r²SCAN+rVV10 elastic constants in VASP, 6 runs (98 to 102 atoms): 2,055 to 3,442 s each on 16 vCPUs (AMD EPYC).", "HSE06 levels in VASP, 4 runs (98 to 102 atoms): 296 to 512 s each on 16 vCPUs (AMD EPYC).", "r²SCAN optical spectrum in VASP, 4 runs (98 to 102 atoms): 635 to 1,153 s each on 16 vCPUs (AMD EPYC)."]}